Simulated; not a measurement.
{"material": "Bi(0001) on HfN(110) (rock salt structure)", "family": "metal films on conducting carbides and nitrides", "design": {"metal": "Bi(0001)", "substrate": "HfN(110)"}, "interface": "Bi(0001) on HfN(110) (rock salt structure)", "metal_structure": "α-arsenic", "model": "A clean film on a clean face, at 0 K. It is strained to a common cell with at least six of its atoms to a layer, and never to a smaller one or a multiple of that, even where the two lattices match, so it usually meets the face at many different sites. The work of adhesion is the work to part them, or twice the metal's surface energy if that is less. The contact angle follows from it by the Young–Dupré equation.", "method": "r²SCAN+rVV10 with PAW at 450 eV, in the DFT code. The learned potential PET-MAD searched for the face's reconstruction and the film's placing, and DFT relaxed the lowest that it found, with the ceramic's lower half held and the film's outer layers rigid. There is no dipole correction. Each material's crystal and surface energy, and an insulator's band edges, were calculated once beforehand, and aren't among this design's timed runs.", "check_against_measurements": {"summary": "The work of adhesion was compared with published wetting, mostly read at second hand (Samsonov 1980, Xiao 1996, Nicholas 1998, Frage 2002, and others). Nearly all is of liquid drops, whose works were divided by 0.78, the median ratio of the liquids' measured tensions to the calculated surface energies. Only six pairs on these crystals were scored, too few for a verdict. Changes between Ag, Cu, Co and Ni on TiN were 0.89 J/m² off, against 1.68 for predicting none. The one change of substrate was 2.7 J/m² off, against a single doubtful angle for Co on ZrN, so the least change is supported only for a change of metal. On TiN and TiC, Ag, Cu, Co and Sn came out 0.5 to 1.2 J/m² too high. Pairs that reacted in the laboratory or were disputed were left out, though some are allowed here, such as Co on TiC. The angle was not scored, and the height is unchecked. Those six are all on the rock salt structure. Two that were found later, Cu on Mo₂C and Ag on Ti₂SnC, were missed by 0.1 and 0.2 J/m². The second was calculated to wet fully, so its value is just twice silver's surface energy. The other structures are unchecked, as are films of Sb, Bi and compounds.", "properties": {"work of adhesion": {"bar": "missed, with an error in a change of 1.30 J/m² where at most 0.45 was allowed, on 4 independent changes where 8 were needed", "least_change_taken_as_resolved": "1.5 J/m²"}}}, "warnings": ["There is no spin–orbit coupling, which weakens the bonds of metallic bismuth, and lowers the conduction edge of a compound of lead or bismuth."], "work_of_adhesion_J_per_m2": 0.62, "work_to_part_J_per_m2": 1.33, "work_to_part_before_sides_relax_J_per_m2": 1.41, "work_to_part_by_PET_MAD_J_per_m2": 1.07, "contact_angle_degrees": 0, "metal_surface_energy_J_per_m2": 0.31, "ceramic_surface_energy_mean_of_both_faces_J_per_m2": 3.13, "first_layer_above_highest_ceramic_atom_angstrom": 2.64, "first_layer_to_nearest_ceramic_atom": {"Bi–N": {"least_angstrom": 3.24, "mean_angstrom": 3.28}, "Bi–Hf": {"least_angstrom": 2.99, "mean_angstrom": 3.04}}, "in_the_top_angstrom_of_a_cell_of_the_bare_face": "1 Hf and 1 N", "area_angstrom2": 100.9, "film_principal_strains": [-0.0012, -0.0486], "angle_as_laid_between_film_shortest_in_plane_bond_and_face_shortest_repeat_degrees": 31.2, "k_mesh": [6, 1, 1], "crystals": ["Bi is indexed in R-3m, with a = 4.521 Å, c = 12.034 Å, as DFT relaxed it. It started from the Crystallography Open Database's entry 9009658, which PET-MAD relaxed first."], "structure_relaxed_by_PET_MAD": {"cell_angstrom": [[0.0, 4.515, 0.0], [-22.348, 0.0, 0.0], [0.0, 0.0, 31.55]], "elements": ["N", "N", "N", "N", "N", "N", "N", "Hf", "Hf", "Hf", "Hf", "Hf", "Hf", "Hf", "N", "N", "N", "N", "N", "N", "N", "Hf", "Hf", "Hf", "Hf", "Hf", "Hf", "Hf", "N", "N", "N", "N", "N", "N", "N", "Hf", "Hf", "Hf", "Hf", "Hf", "Hf", "Hf", "N", "N", "N", "N", "N", "N", "N", "Hf", "Hf", "Hf", "Hf", "Hf", "Hf", "Hf", "N", "N", "N", "N", "N", "N", "N", "Hf", "Hf", "Hf", "Hf", "Hf", "Hf", "Hf", "N", "N", "N", "N", "N", "N", "N", "Hf", "Hf", "Hf", "Hf", "Hf", "Hf", "Hf", "Bi", "Bi", "Bi", "Bi", "Bi", "Bi", "Bi", "Bi", "Bi", "Bi", "Bi", "Bi", "Bi", "Bi", "Bi", "Bi", "Bi", "Bi", "Bi", "Bi", "Bi", "Bi", "Bi", "Bi", "Bi", "Bi", "Bi", "Bi", "Bi", "Bi", "Bi", "Bi", "Bi", "Bi", "Bi", "Bi"], "positions_angstrom": [[-19.157, 2.262, 5.567], [-15.965, 2.262, 5.567], [-12.772, 2.262, 5.567], [-9.58, 2.262, 5.567], [-6.387, 2.262, 5.567], [-3.194, 2.262, 5.567], [-0.002, 2.262, 5.567], [-19.157, 0.004, 5.5], [-15.965, 0.004, 5.5], [-12.772, 0.004, 5.5], [-9.579, 0.004, 5.5], [-6.387, 0.004, 5.5], [-3.194, 0.004, 5.5], [-0.002, 0.004, 5.5], [-17.561, 0.005, 7.036], [-14.368, 0.005, 7.036], [-11.175, 0.005, 7.036], [-7.983, 0.005, 7.036], [-4.79, 0.005, 7.036], [-1.598, 0.005, 7.036], [-20.753, 0.005, 7.036], [-17.561, 2.262, 6.962], [-14.369, 2.262, 6.962], [-11.176, 2.262, 6.962], [-7.983, 2.262, 6.962], [-4.791, 2.262, 6.962], [-1.598, 2.262, 6.962], [-20.754, 2.262, 6.962], [-19.156, 2.258, 8.647], [-15.963, 2.258, 8.647], [-12.77, 2.258, 8.647], [-9.578, 2.258, 8.647], [-6.385, 2.258, 8.647], [-3.193, 2.258, 8.647], [0.0, 2.258, 8.647], [-19.156, 0.0, 8.647], [-15.963, 0.0, 8.647], [-12.77, 0.0, 8.647], [-9.578, 0.0, 8.647], [-6.385, 0.0, 8.647], [-3.193, 0.0, 8.647], [0.0, 0.0, 8.647], [-17.557, -0.006, 10.234], [-14.365, 0.005, 10.246], [-11.175, -0.002, 10.252], [-7.982, 0.002, 10.253], [-4.79, 0.003, 10.248], [-1.596, -0.003, 10.241], [-20.752, 0.008, 10.233], [-17.561, 2.254, 10.254], [-14.369, 2.26, 10.268], [-11.177, 2.257, 10.28], [-7.984, 2.259, 10.284], [-4.791, 2.26, 10.277], [-1.6, 2.256, 10.264], [-20.755, 2.263, 10.252], [-19.158, 2.256, 11.872], [-15.971, 2.252, 11.892], [-12.779, 2.256, 11.925], [-9.585, 2.255, 11.94], [-6.382, 2.255, 11.936], [-3.18, 2.252, 11.914], [0.007, 2.256, 11.886], [-19.158, -0.001, 11.918], [-15.969, -0.004, 11.927], [-12.78, -0.002, 11.943], [-9.584, 0.0, 11.949], [-6.387, -0.004, 11.949], [-3.19, -0.003, 11.937], [0.002, -0.0, 11.923], [-17.565, -0.077, 13.3], [-14.38, 0.06, 13.32], [-11.184, -0.046, 13.332], [-7.983, 0.002, 13.336], [-4.781, 0.034, 13.329], [-1.583, -0.066, 13.312], [-20.748, 0.073, 13.298], [-17.563, 2.286, 13.418], [-14.378, 2.211, 13.453], [-11.189, 2.295, 13.484], [-7.99, 2.249, 13.475], [-4.781, 2.229, 13.452], [-1.588, 2.288, 13.438], [-20.749, 2.23, 13.413], [-24.841, 5.784, 16.151], [-21.068, 3.178, 16.254], [-17.13, 5.786, 16.215], [-13.395, 3.21, 16.14], [-9.775, 5.797, 16.068], [-28.542, 3.136, 16.069], [-26.016, 3.453, 17.833], [-22.286, 5.496, 17.903], [-18.433, 3.472, 17.84], [-14.606, 5.564, 17.875], [-10.901, 3.42, 17.846], [-29.641, 5.508, 17.839], [-27.055, 5.589, 20.426], [-23.33, 3.331, 20.426], [-19.605, 5.589, 20.426], [-15.88, 3.331, 20.426], [-12.156, 5.589, 20.426], [-8.431, 3.331, 20.426], [-24.572, 5.589, 22.039], [-20.847, 3.331, 22.039], [-17.122, 5.589, 22.039], [-13.397, 3.331, 22.039], [-9.673, 5.589, 22.039], [-28.296, 3.331, 22.039], [-25.813, 3.331, 24.437], [-22.088, 5.589, 24.437], [-18.364, 3.331, 24.437], [-14.639, 5.589, 24.437], [-10.914, 3.331, 24.437], [-29.538, 5.589, 24.437], [-27.055, 5.589, 26.05], [-23.33, 3.331, 26.05], [-19.605, 5.589, 26.05], [-15.88, 3.331, 26.05], [-12.156, 5.589, 26.05], [-8.431, 3.331, 26.05]]}, "structure_relaxed_by_DFT": {"cell_angstrom": [[0.0, 4.515, 0.0], [-22.348, 0.0, 0.0], [0.0, 0.0, 31.55]], "elements": ["N", "N", "N", "N", "N", "N", "N", "Hf", "Hf", "Hf", "Hf", "Hf", "Hf", "Hf", "N", "N", "N", "N", "N", "N", "N", "Hf", "Hf", "Hf", "Hf", "Hf", "Hf", "Hf", "N", "N", "N", "N", "N", "N", "N", "Hf", "Hf", "Hf", "Hf", "Hf", "Hf", "Hf", "N", "N", "N", "N", "N", "N", "N", "Hf", "Hf", "Hf", "Hf", "Hf", "Hf", "Hf", "N", "N", "N", "N", "N", "N", "N", "Hf", "Hf", "Hf", "Hf", "Hf", "Hf", "Hf", "N", "N", "N", "N", "N", "N", "N", "Hf", "Hf", "Hf", "Hf", "Hf", "Hf", "Hf", "Bi", "Bi", "Bi", "Bi", "Bi", "Bi", "Bi", "Bi", "Bi", "Bi", "Bi", "Bi", "Bi", "Bi", "Bi", "Bi", "Bi", "Bi", "Bi", "Bi", "Bi", "Bi", "Bi", "Bi", "Bi", "Bi", "Bi", "Bi", "Bi", "Bi", "Bi", "Bi", "Bi", "Bi", "Bi", "Bi"], "positions_angstrom": [[-19.157, 2.262, 5.567], [-15.965, 2.262, 5.567], [-12.772, 2.262, 5.567], [-9.58, 2.262, 5.567], [-6.387, 2.262, 5.567], [-3.194, 2.262, 5.567], [-0.002, 2.262, 5.567], [-19.157, 0.004, 5.5], [-15.965, 0.004, 5.5], [-12.772, 0.004, 5.5], [-9.579, 0.004, 5.5], [-6.387, 0.004, 5.5], [-3.194, 0.004, 5.5], [-0.002, 0.004, 5.5], [-17.561, 0.005, 7.036], [-14.368, 0.005, 7.036], [-11.175, 0.005, 7.036], [-7.983, 0.005, 7.036], [-4.79, 0.005, 7.036], [-1.598, 0.005, 7.036], [-20.753, 0.005, 7.036], [-17.561, 2.262, 6.962], [-14.369, 2.262, 6.962], [-11.176, 2.262, 6.962], [-7.983, 2.262, 6.962], [-4.791, 2.262, 6.962], [-1.598, 2.262, 6.962], [-20.754, 2.262, 6.962], [-19.156, 2.258, 8.647], [-15.963, 2.258, 8.647], [-12.77, 2.258, 8.647], [-9.578, 2.258, 8.647], [-6.385, 2.258, 8.647], [-3.193, 2.258, 8.647], [0.0, 2.258, 8.647], [-19.156, 0.0, 8.647], [-15.963, 0.0, 8.647], [-12.77, 0.0, 8.647], [-9.578, 0.0, 8.647], [-6.385, 0.0, 8.647], [-3.193, 0.0, 8.647], [0.0, 0.0, 8.647], [-17.56, -0.003, 10.25], [-14.366, 0.003, 10.256], [-11.175, 0.0, 10.262], [-7.983, 0.001, 10.262], [-4.79, -0.001, 10.258], [-1.598, -0.003, 10.25], [-20.752, 0.003, 10.247], [-17.561, 2.257, 10.275], [-14.371, 2.26, 10.287], [-11.174, 2.258, 10.297], [-7.979, 2.258, 10.299], [-4.789, 2.256, 10.295], [-1.595, 2.256, 10.281], [-20.749, 2.258, 10.272], [-19.155, 2.258, 11.865], [-15.973, 2.256, 11.881], [-12.784, 2.265, 11.9], [-9.59, 2.254, 11.907], [-6.377, 2.266, 11.909], [-3.18, 2.248, 11.887], [0.014, 2.265, 11.863], [-19.157, 0.0, 11.931], [-15.963, 0.003, 11.937], [-12.773, 0.003, 11.947], [-9.582, 0.002, 11.949], [-6.386, 0.001, 11.948], [-3.195, -0.001, 11.938], [-0.001, 0.003, 11.927], [-17.567, -0.046, 13.296], [-14.376, 0.038, 13.314], [-11.182, -0.019, 13.328], [-7.983, 0.007, 13.328], [-4.782, 0.018, 13.329], [-1.587, -0.044, 13.308], [-20.751, 0.054, 13.296], [-17.556, 2.289, 13.424], [-14.377, 2.232, 13.454], [-11.192, 2.281, 13.474], [-7.994, 2.261, 13.453], [-4.776, 2.236, 13.447], [-1.583, 2.29, 13.408], [-20.748, 2.227, 13.41], [-24.866, 5.851, 16.089], [-20.991, 3.153, 16.246], [-17.082, 5.814, 16.214], [-13.351, 3.205, 16.119], [-9.784, 5.715, 16.027], [-28.61, 3.205, 16.012], [-26.062, 3.534, 17.716], [-22.286, 5.452, 17.827], [-18.392, 3.487, 17.847], [-14.574, 5.577, 17.853], [-10.898, 3.3, 17.856], [-29.674, 5.59, 17.797], [-27.062, 5.593, 20.357], [-23.337, 3.335, 20.357], [-19.612, 5.593, 20.357], [-15.888, 3.335, 20.357], [-12.163, 5.593, 20.357], [-8.438, 3.335, 20.357], [-24.578, 5.593, 21.97], [-20.854, 3.335, 21.97], [-17.129, 5.593, 21.97], [-13.404, 3.335, 21.97], [-9.68, 5.593, 21.97], [-28.303, 3.335, 21.97], [-25.82, 3.335, 24.368], [-22.095, 5.593, 24.368], [-18.371, 3.335, 24.368], [-14.646, 5.593, 24.368], [-10.921, 3.335, 24.368], [-29.545, 5.593, 24.368], [-27.062, 5.593, 25.981], [-23.337, 3.335, 25.981], [-19.612, 5.593, 25.981], [-15.888, 3.335, 25.981], [-12.163, 5.593, 25.981], [-8.438, 3.335, 25.981]]}, "work_of_adhesion_is_capped": "The calculated work to part is larger than the metal's own work of cohesion, so the work of adhesion is the latter. The work to part is the interface's, and a margin of under about 0.1 J/m² doesn't settle which would break first.", "run_times": ["search of a film's placings with PET-MAD (120 atoms): 71 s on 16 vCPUs (Intel Xeon).", "r²SCAN+rVV10 relaxation of a slab, 5 runs (36 to 120 atoms): 27 to 225 s each on 16 vCPUs (AMD EPYC, Intel Xeon)."]}